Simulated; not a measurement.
{"formula": "C8H6CdClN3O3S", "space_group": "P2_1", "property": "band gap under pressure", "method": {"name": "r²SCAN+rVV10, from cells of slightly less and more volume with the shape and atoms relaxed, at 0 K", "program": "dft", "known_error": "In our tests of r²SCAN on nine mostly stiff crystals without moments, the gap's dE/d ln V was on average 1.0 eV from the measured one and its dE/dP 7 meV per GPa, though a soft crystal's error per GPa can be many times that."}, "notes": ["Its molecules, chains or layers are only weakly bound to one another, so the modulus, and any slope per GPa, is rough.", "The remaining notes are on the crystal's structure and ground state.", "The gap in r²SCAN+rVV10 is typically 20 to 30% too narrow, by our tests."], "caution": "Some of these results are doubtful; see the notes after them.", "values": {"gap_slope_with_pressure_meV_per_GPa": -48.3, "gap_slope_with_log_volume_eV": 1.18, "least_direct_gap_slope_with_log_volume_eV": 1.0, "hydrostatic_bulk_modulus_GPa": 24.4}, "structure": {"cell": {"a": 6.55, "b": 7.757, "c": 10.353, "beta": 99.32}, "sites": [["Cd", "2a", 0.0141, 0.0004, 0.4935], ["C", "2a", 0.0299, 0.7918, 0.9763], ["C", "2a", 0.0219, 0.247, 0.903], ["C", "2a", 0.12, 0.2872, 0.1352], ["C", "2a", 0.2216, 0.1964, 0.8919], ["C", "2a", 0.3192, 0.2371, 0.1228], ["C", "2a", 0.3714, 0.1898, 0.0029], ["C", "2a", 0.3964, 0.6041, 0.7204], ["C", "2a", 0.4344, 0.8801, 0.7006], ["O", "2a", 0.1212, 0.6124, 0.3226], ["O", "2a", 0.1305, 0.926, 0.3008], ["O", "2a", 0.3654, 0.7471, 0.1996], ["N", "2a", 0.2447, 0.6598, 0.6324], ["N", "2a", 0.2676, 0.834, 0.6203], ["N", "2a", 0.4815, 0.2391, 0.2333], ["H", "2a", 0.0849, 0.3222, 0.2303], ["H", "2a", 0.1864, 0.8317, 0.97], ["H", "2a", 0.2605, 0.1658, 0.7968], ["H", "2a", 0.4281, 0.4719, 0.7501], ["H", "2a", 0.4983, 1.0087, 0.7141], ["H", "2a", 0.4717, 0.6528, 0.0049], ["S", "2a", 0.1647, 0.7585, 0.2416], ["Cl", "2a", 0.2594, 0.2591, 0.5162]], "relaxed_in": "r²SCAN+rVV10", "starting_structure": "a measured one from the Crystallography Open Database"}, "ground_state": {"method": "r²SCAN+rVV10", "program": "dft", "energy_above_hull_meV_per_atom": 251, "band_gap_eV": 4.31, "magnetic_order": "none"}, "notes_on_the_results": {"notes": ["With 2% less and more volume (steps of 0.02 in ln V), and the shape and atoms relaxed, the pressure changes by +0.53 and −0.45 GPa, which is a bulk modulus of 24.4 GPa. Each 1% of volume changes a by 0.46%, b by 0.30% and c by 0.30%, and the angles too.", "The r²SCAN+rVV10 gap changes by −24 meV when squeezed and by +23 meV when stretched, so dE/d ln V is 1.18 eV and dE/dP is −48.3 meV per GPa.", "The least direct gap changes by −20 meV when squeezed and by +20 meV when stretched, so its dE/d ln V is 1.00 eV and its dE/dP is −40.8 meV per GPa.", "A slope of under 1 eV in the volume is within the method's error, so even its sign is unsure."]}, "run_times": {"this_property": ["r²SCAN+rVV10 relaxation in a fixed cell, 9 runs (46 atoms, 90 k-points): from 38 s (1 step) to 2.2 min (8 steps) on 16 vCPUs (AMD EPYC), summing to 13 min.", "r²SCAN+rVV10 single point with band energies, 3 runs (46 atoms, 24 k-points): from 28 s (bands at 29 k-points) to 36 s (bands at 48 k-points) on 16 vCPUs (AMD EPYC), summing to 94 s.", "Together these used 3.8 vCPU-hours."]}}